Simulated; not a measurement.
{"material": "rutile TiO₂ with 3 Te for Ti in 8 formula units, with its cations in a quasi-random order, stress-free", "wanted": "its permittivity, soft modes and gap, as a capacitor's dielectric", "series": ["rutile TiO₂ with 3 M for Ti in 8 formula units, with its cations in a quasi-random order, stress-free: M changes", "rutile TiO₂ with n times 1 Te for Ti, with its cations in a quasi-random order, stress-free: the share changes"], "method": "Plane-wave PAW DFT in VASP 6.6.1 (a patched build, r10 and r13), at 0 K and without spin, in a neutral periodic cell, Ti₅Te₃O₁₆. It has a cutoff of 600 eV, mostly the GW potentials, a correction for Pulay stress, and 16 k-points, moved a quarter of a step off Γ. Its cations' order is the one in that cell whose pair correlations are nearest to a random alloy's. The learned potential PET-MAD searched for distortions from 34 shaken starts, and PBEsol relaxed its lowest 3 minima and went on from the lowest. As the cell repeats, its added Te atoms form endless rows of sites under 4.7 Å apart. Each functional relaxed the atoms and the lattice itself, and went on downhill wherever a vibration at Γ was unstable, alone or with a strain, whose stiffness was taken from the learned potential. So only distortions with this cell's period were tried. Force constants are by central differences: along all 69 directions in PBEsol, and along the soft and polar ones (14 in r²SCAN+rVV10 and 12 in the LDA) in the others, with PBEsol's between the rest. Optical permittivities and Born charges are by perturbation theory, which VASP doesn't have for meta-GGAs. So each permittivity that is labelled r²SCAN+rVV10 has that functional's structure and forces, but PBEsol's optical part and Born charges on that structure. For fields of 1 MV/cm, the atoms are relaxed at fixed strain under the field's forces on their zero-field Born charges, with the symmetry that the field leaves. Gaps are on a finer mesh through Γ. A hybrid's is for the r²SCAN+rVV10 structure, as PBEsol's gap there plus the hybrid's change from it on a coarse mesh. The dielectric-dependent hybrid is PBE0 with its share of exact exchange set to 1 over PBEsol's mean optical permittivity there.", "definitions": "Permittivities are relative and at fixed strain, for one domain with classical ions at 0 K, and have no part from moving walls, hopping defects or carriers. a, b and c are the conventional axes of the ideal rutile structure, as this cell deforms them. Where it shears them, values along a, b and c are along the three perpendicular directions that lie nearest to them. A mean is a third of the trace. A numerical range is for every force constant being 0.1 eV/Å² stiffer or softer, and a permittivity is given as over a value where a direction that carries a dipole is too flat to resolve. The permittivity between two fields is the change in electric displacement over the change in field, each applied to the relaxed cell. An axis's soft mode is the lowest transverse vibration that gives at least a tenth of the ions' permittivity along it, or else the one that gives most. Where several give about a tenth, a slight change in the forces can change which that is. A negative frequency is an imaginary one. A polar distortion is one that allows a polarisation which the ions on their ideal sites wouldn't, and may be only a dopant's off-centring. Shifts are from the nearest ideal sites, less the anions' mean shift. Their polarisation has no part from the electrons, and includes that of the atoms that move around a dopant or vacancy, which isn't ferroelectricity. Space groups hold within 0.012 Å, and coordinations are Hoppe's effective ones. A cell's framework is the bonds of the cations on Ti's sites, up to 1.3 times each one's mean length. The cell counts as its phase while it keeps most of the ideal framework's bonds, gains few others, and keeps roughly its shape, so it may be tilted, distorted, or rebuilt around a dopant.", "known_errors": ["Against measurements, where the first method is judged by marks that were set beforehand. In these checks alone, a cell with any polar distortion counts as having a 1/ε of 0, since none of the measured crystals is ferroelectric.", "1/ε of rutile, anatase, SnO₂ and GeO₂ at room temperature, in r²SCAN+rVV10, PBEsol and the LDA: 7 values are off by a mean 27%, 31% and 21%, or with signs −23%, −31% and −19% (mark 20%). That misses.", "1/ε of rutile, titanates and BaZrO₃ under 50 K, in r²SCAN+rVV10, PBEsol and the LDA: 6 values are off by a mean 32%, 49% and 31%, or with signs −27%, −49% and −2.7% (mark 20%). That misses.", "1/ε between undoped oxides or their axes, in r²SCAN+rVV10, PBEsol and the LDA: 20 changes are off by 23%, 24% and 26% of their mean size (mark 50%); the sign is right in 20, 20 and 20 of 20 (mark 80%). That passes. Scored again afterwards, with each polar cell's own permittivity: 20 changes are off by 24%, 26% and 26% of their mean size; the sign is right in 20, 19 and 20 of 20.", "1/ε with doping or alloying, in rutile, perovskites and MgO, where Al in rutile has only a sign, in r²SCAN+rVV10, PBEsol and the LDA: 7 changes are off by 132%, 122% and 136% of their mean size (mark 50%); the sign is right in 8, 5 and 7 of 10 (mark 80%). That misses. Scored again afterwards, with each polar cell's own permittivity: 7 changes are off by 62%, 72% and 63% of their mean size; the sign is right in 8, 6 and 7 of 10.", "SrTiO₃'s permittivity between ±1 MV/cm at room temperature, from a fit that is probably extrapolated, and which of two directions in rutile a field lowers more, in r²SCAN+rVV10, PBEsol and the LDA: 1 value is off by 39%, 54% and 17%, or with signs 39%, 54% and 17% (mark 30%); the sign is right in 1, 1 and 1 of 1 (mark 100%). That misses.", "Undoped oxides' soft modes at room temperature, in r²SCAN+rVV10, PBEsol and the LDA: 11 values are off by a mean 17%, 27% and 15%, or with signs −14%, −27% and −9% (mark 15%). That misses.", "Undoped oxides' lattice constants at room temperature, in r²SCAN+rVV10, PBEsol and the LDA: 12 values are off by a mean 0.2%, 0.3% and 1.2%, or with signs −0.2%, −0.3% and −1.2% (mark 0.5%). That passes.", "Undoped oxides' optical permittivity, which for the first method is PBEsol's on its structure, in r²SCAN+rVV10, PBEsol and the LDA: 7 values are off by a mean 15%, 16% and 15%, or with signs 15%, 16% and 15% (mark 10%). That misses.", "Undoped oxides' gaps, mostly optical ones, in HSE06, the dielectric-dependent hybrid, r²SCAN+rVV10, PBEsol and the LDA: 18 values are off by a mean 8%, 6%, 29%, 42% and 40%, or with signs −2.6%, 3.0%, −29%, −42% and −40% (mark 10%); 11 changes are off by 38%, 20%, 38%, 48% and 43% of their mean size (mark 50%); the sign is right in 10, 11, 10, 9 and 10 of 11 (mark 80%). That passes.", "Undoped rutile TiO₂ is much too soft here. Its permittivity in r²SCAN+rVV10 is about 270 along a and 440 along c, against a measured 90 and 167 at room temperature, and 115 and 251 at 4 K (Samara and Peercy). So it probably turns polar too readily with strain or dopants. In PBEsol even the stress-free crystal distorts, by its vibration at (½, ½, ¼), which the real one doesn't.", "A ferroelectric cell's permittivity is that of one frozen domain. So a dopant or strain that makes it more polar can lower it here, and yet raise it at room temperature, by bringing the Curie point nearer. No such permittivity has a check against measurements.", "A finer k-mesh moved a soft mode's force constant by up to 0.1 eV/Å² in rutile, anatase and SrTiO₃, which is about 3% of a permittivity of 100, and 30% of one of 1,000. Equivalent axes can differ by as much. Four cases were repeated whole on finer meshes, which moved their gaps by under 1%.", "In the first 63 repeats in Quantum ESPRESSO, with other potentials, PBEsol's 1/ε differed by a median 3%. Soft crystals differed more: KTaO₃'s permittivity was about 330 here and 2,500 there, and BaO's 109 and 75.", "A doped cell is one arrangement, and not an average over them. So the arrangement, and the cell's shape, can decide the sign of a change, and of a trend with the share.", "The learned potential slightly favours polar forms. Of the first 135 cells that were searched again from another seed, two ended lower, by 1 and 4 meV per formula unit. "], "doubts": ["Some of these results are doubtful; see the notes after them."], "static_permittivity_along_a_b_c": {"r²SCAN+rVV10": [52.9, 52.9, 84.2], "PBEsol": [45.6, 45.6, 92.2], "LDA": [42.1, 42.1, 107]}, "mean_static_permittivity": {"r²SCAN+rVV10": 63.4, "PBEsol": 61.1, "LDA": 63.8}, "principal_static_permittivities": {"r²SCAN+rVV10": [13.5, 84.1, 92.5], "PBEsol": [13.7, 76.8, 92.9], "LDA": [17.7, 66.1, 108]}, "optical_permittivity_along_a_b_c": {"PBEsol on the r²SCAN+rVV10 structure": [6.18, 6.18, 8.58], "PBEsol": [6.29, 6.29, 8.85], "LDA": [6.68, 6.68, 9.42]}, "along c (the most polarisable axis in PBEsol)": {"static_permittivity's_numerical_range": {"r²SCAN+rVV10": [82.0, 86.6], "PBEsol": [89.8, 94.7], "LDA": [104, 111]}, "permittivity_between_fields_of_±1_MV_per_cm": {"r²SCAN+rVV10": 83.2, "PBEsol": 91.3, "LDA": 106}, "polarisation_gained_in_each_field_uC_per_cm2": {"r²SCAN+rVV10": [7.28, 7.28], "PBEsol": [7.99, 7.99], "LDA": [9.26, 9.26]}, "energy_stored_in_each_field_J_per_cm3": {"r²SCAN+rVV10": [3.59, 3.59], "PBEsol": [3.95, 3.95], "LDA": [4.56, 4.56]}}, "soft_mode_along_a_b_c_per_cm": {"r²SCAN+rVV10": [72, 72, 158], "PBEsol": [135, 135, 160], "LDA": [144, 144, 166]}, "its_share_of_the_ions'_permittivity": {"r²SCAN+rVV10": [0.24, 0.24, 0.32], "PBEsol": [0.32, 0.32, 0.37], "LDA": [0.18, 0.18, 0.48]}, "the_cell's_lowest_and_highest_optical_vibration_per_cm": {"PBEsol": [79, 767]}, "gap_eV": {"r²SCAN+rVV10": 2.04, "PBEsol": 1.81, "LDA": 1.72, "HSE06": 3.03, "dielectric-dependent hybrid": 2.92}, "dielectric-dependent_hybrid's_share_of_exact_exchange": 0.143, "space_group": {"r²SCAN+rVV10": "C2, with a polar distortion", "PBEsol": "C2, with a polar distortion", "LDA": "C2, with a polar distortion"}, "a_b_c_A": {"r²SCAN+rVV10": [4.839, 4.839, 3.117], "PBEsol": [4.855, 4.855, 3.102], "LDA": [4.76, 4.76, 3.083]}, "angles_deg": {"r²SCAN+rVV10": [89.7, 90.3, 86.6], "PBEsol": [89.8, 90.2, 86.3], "LDA": [89.8, 90.2, 87.5]}, "volume_per_formula_unit_A3": {"r²SCAN+rVV10": 36.42, "PBEsol": 36.47, "LDA": 34.89}, "mean_polar_shift_of_Ti_along_a_b_c_A": {"r²SCAN+rVV10": [0.17, 0.17, 0.0], "PBEsol": [0.172, 0.172, 0.0], "LDA": [0.149, 0.149, 0.0]}, "polarisation_of_the_ions'_shifts_by_formal_charges_uC_per_cm2": {"r²SCAN+rVV10": 27.7, "PBEsol": 26.9, "LDA": 20.8}, "what_explains_them_in_r²SCAN+rVV10": {"by_element": {"Ti": {"mean_bond_A": 1.937, "shortest_bond_A": 1.825, "coordination": 5.2, "largest_shift_A": 0.43, "mean_PBEsol_born_charge_along_a_b_c_e": [5.15, 5.15, 7.42]}, "Te": {"mean_bond_A": 1.992, "shortest_bond_A": 1.89, "coordination": 3.9, "largest_shift_A": 0.2, "mean_PBEsol_born_charge_along_a_b_c_e": [5.11, 5.11, 6.94]}, "O": {"largest_shift_A": 0.48, "mean_PBEsol_born_charge_along_a_b_c_e": [-2.57, -2.57, -3.62]}}, "framework's_bonds": {"ideal": 48, "lost": 4, "new": 0}, "valence_edge": {"over_the_mean_potential_at_the_oxygen_cores_eV": 123.49, "elements'_shares": {"O": 0.66, "Te": 0.24, "Ti": 0.1}}, "conduction_edge": {"over_the_mean_potential_at_the_oxygen_cores_eV": 125.52, "elements'_shares": {"Ti": 0.89, "O": 0.07}}}, "changes": {"from": "rutile TiO₂, stress-free", "1000 over the mean static permittivity": {"r²SCAN+rVV10": 12.7, "PBEsol": 14.3, "LDA": 11.6, "methods_agree_on_the_sign": "yes"}, "the permittivity between fields of ±1 MV/cm along the most polarisable axis": {"r²SCAN+rVV10": -220.8, "PBEsol": -323.7, "LDA": -166.0, "methods_agree_on_the_sign": "yes"}, "the gap, in eV": {"r²SCAN+rVV10": -0.17, "PBEsol": -0.06, "LDA": -0.12, "HSE06": -0.37, "dielectric-dependent hybrid": -0.08, "methods_agree_on_the_sign": "yes"}}, "r²SCAN+rVV10_structure": {"cell_A": [[4.982, 4.982, 0.0], [4.692, -4.692, -0.023], [-4.822, -0.16, -6.222]], "fractional_positions": {"Ti": "0.4047 0.8750 0.7500; 0.1275 0.6161 0.2564; 0.6211 0.1339 0.2436; 0.0470 0.9993 0.9888; 0.8082 0.7507 0.5112", "Te": "0.8422 0.3750 0.7500; 0.2473 0.2265 0.4762; 0.5211 0.5235 0.0238", "O": "0.4003 0.1425 0.7071; 0.4432 0.6075 0.7929; 0.0695 0.7501 0.5160; 0.4082 0.7196 0.4871; 0.1016 0.2987 0.1938; 0.1099 0.9199 0.2308; 0.1348 0.5097 0.9905; 0.8800 0.0578 0.7502; 0.8798 0.6922 0.7498; 0.4879 0.2141 0.4280; 0.8943 0.2403 0.5095; 0.6578 0.4513 0.3062; 0.3036 0.9999 0.9840; 0.6711 0.0304 0.0129; 0.6291 0.8301 0.2692; 0.8099 0.5359 0.0720"}}, "notes_on_the_results": {"doubts": ["In r²SCAN+rVV10, PBEsol and the LDA the cell is polar, so its permittivity may be a frozen ferroelectric's, and far from that at room temperature."]}, "run_times": ["a search with the learned potential PET-MAD, 4 runs (24 atoms): 98 to 337 s each on 16 vCPUs (AMD EPYC).", "PBEsol relaxation in VASP, 12 runs (24 atoms): 102 to 770 s each on 16 vCPUs (AMD EPYC, Intel Xeon).", "PBEsol forces on displaced atoms in VASP, 12 runs (24 atoms): 872 to 1,488 s each on 16 vCPUs (AMD EPYC, Intel Xeon).", "r²SCAN+rVV10 relaxation in VASP, 5 runs (24 atoms): 437 to 1,254 s each on 16 vCPUs (AMD EPYC, Intel Xeon).", "PBEsol permittivity and Born charges by perturbation theory in VASP, 3 runs (24 atoms): 576 to 1,229 s each on 16 vCPUs (AMD EPYC, Intel Xeon).", "r²SCAN+rVV10 forces on displaced atoms in VASP, 16 runs (24 atoms): 479 to 1,110 s each on 16 vCPUs (AMD EPYC, Intel Xeon).", "LDA relaxation in VASP, 4 runs (24 atoms): 139 to 667 s each on 16 vCPUs (AMD EPYC).", "LDA forces on displaced atoms in VASP, 8 runs (24 atoms): 91 to 775 s each on 16 vCPUs (AMD EPYC, Intel Xeon).", "r²SCAN+rVV10 relaxation under constant forces in VASP (24 atoms): 1,252 s on 16 vCPUs (Intel Xeon).", "r²SCAN+rVV10 levels on a fine mesh in VASP (24 atoms): 572 s on 16 vCPUs (AMD EPYC).", "PBEsol relaxation under constant forces in VASP (24 atoms): 291 s on 16 vCPUs (AMD EPYC).", "PBEsol levels on a fine mesh in VASP, 5 runs (24 atoms): 191 to 310 s each on 16 vCPUs (AMD EPYC, Intel Xeon).", "LDA permittivity and Born charges by perturbation theory in VASP (24 atoms): 1,278 s on 16 vCPUs (AMD EPYC).", "LDA relaxation under constant forces in VASP (24 atoms): 301 s on 16 vCPUs (AMD EPYC).", "LDA levels on a fine mesh in VASP (24 atoms): 369 s on 16 vCPUs (AMD EPYC).", "HSE06 single point in VASP, 4 runs (24 atoms): 909 to 1,230 s each on 32 vCPUs (AMD EPYC).", "dielectric-dependent hybrid single point in VASP (24 atoms): 858 s on 32 vCPUs (Intel Xeon)."]}